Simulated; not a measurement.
{"formula": "GeSe2", "space_group": "Ibam", "property": "shifts of the vibrations at Γ with pressure", "method": {"name": "harmonic modes at Γ, from force constants by displacements in r²SCAN+rVV10, in cells with 2% less and more volume, with the shape and atoms relaxed", "program": "The DFT code, with our own scripts for the modes and their slopes", "known_error": "In our tests on 14 insulators without moments, half of 62 measured slopes, all under 10 cm⁻¹ per GPa, were met within 0.4, and nine in ten within 1.1."}, "notes": ["A Grüneisen parameter is −d ln ν/d ln V, and a slope is that times the frequency over the bulk modulus, both at zero pressure and 0 K.", "In our tests, two codes' Grüneisen parameters differed by up to 0.15 for lines above 170 cm⁻¹, and mostly by up to 0.4 for those from 90 to 150, and none under 90 was compared. For a line near 90 cm⁻¹ that pressure softens fast, they were −5.9 and −4.4.", "Polar modes are taken at their transverse frequencies.", "The remaining notes are on the crystal's structure and ground state.", "The gap in r²SCAN+rVV10 is typically 20 to 30% too narrow, by our tests."], "caution": "Some of these results are doubtful; see the notes after them.", "values": {"highest_mode_slope_cm-1_per_GPa": 3.4, "highest_mode_gruneisen_parameter": 0.12, "least_gruneisen_parameter_of_modes_from_50_cm-1": -0.5, "modes": [{"frequency_cm-1": 53, "symmetry": "B1g", "allowed_in": "Raman", "gruneisen_parameter": 3.3, "slope_cm-1_per_GPa": 14.3, "kinetic_energy_and_motion": "Se 100%"}, {"frequency_cm-1": 81, "symmetry": "B3g", "allowed_in": "Raman", "gruneisen_parameter": -0.5, "slope_cm-1_per_GPa": -3.6, "kinetic_energy_and_motion": "Se 55%, Ge 45%"}, {"frequency_cm-1": 81, "symmetry": "Ag", "allowed_in": "Raman", "gruneisen_parameter": 1.5, "slope_cm-1_per_GPa": 10.0, "kinetic_energy_and_motion": "Se 100%"}, {"frequency_cm-1": 86, "symmetry": "B2g", "allowed_in": "Raman", "gruneisen_parameter": -0.1, "slope_cm-1_per_GPa": -1.0, "kinetic_energy_and_motion": "Se 52%, Ge 48%"}, {"frequency_cm-1": 93, "symmetry": "B3u", "allowed_in": "infrared", "gruneisen_parameter": 0.6, "slope_cm-1_per_GPa": 4.6, "kinetic_energy_and_motion": "Se 89%"}, {"frequency_cm-1": 101, "symmetry": "B2u", "allowed_in": "infrared", "gruneisen_parameter": 0.7, "slope_cm-1_per_GPa": 6.0, "kinetic_energy_and_motion": "Se 86%"}, {"frequency_cm-1": 175, "symmetry": "B1g", "allowed_in": "Raman", "gruneisen_parameter": -0.18, "slope_cm-1_per_GPa": -2.5, "kinetic_energy_and_motion": "Se 71%, Ge 29%"}, {"frequency_cm-1": 187, "symmetry": "Au", "allowed_in": "neither Raman nor infrared", "gruneisen_parameter": 0.01, "slope_cm-1_per_GPa": 0.1, "kinetic_energy_and_motion": "Se 100%"}, {"frequency_cm-1": 221, "symmetry": "Ag", "allowed_in": "Raman", "gruneisen_parameter": 0.01, "slope_cm-1_per_GPa": 0.1, "kinetic_energy_and_motion": "Se 100%"}, {"frequency_cm-1": 228, "symmetry": "B2g", "allowed_in": "Raman", "gruneisen_parameter": 0.07, "slope_cm-1_per_GPa": 1.3, "kinetic_energy_and_motion": "Ge 52%, Se 48%; stretches Ge–Se"}, {"frequency_cm-1": 239, "symmetry": "B3g", "allowed_in": "Raman", "gruneisen_parameter": 0.2, "slope_cm-1_per_GPa": 4.0, "kinetic_energy_and_motion": "Ge 55%, Se 45%; stretches Ge–Se"}, {"frequency_cm-1": 243, "symmetry": "B1u", "allowed_in": "infrared", "gruneisen_parameter": 0.08, "slope_cm-1_per_GPa": 1.7, "kinetic_energy_and_motion": "Ge 69%, Se 31%; stretches Ge–Se"}, {"frequency_cm-1": 296, "symmetry": "B2u", "allowed_in": "infrared", "gruneisen_parameter": 0.0, "slope_cm-1_per_GPa": -0.1, "kinetic_energy_and_motion": "Ge 54%, Se 46%; stretches Ge–Se"}, {"frequency_cm-1": 307, "symmetry": "B3u", "allowed_in": "infrared", "gruneisen_parameter": 0.07, "slope_cm-1_per_GPa": 1.8, "kinetic_energy_and_motion": "Ge 58%, Se 42%; stretches Ge–Se"}, {"frequency_cm-1": 329, "symmetry": "B1g", "allowed_in": "Raman", "gruneisen_parameter": 0.12, "slope_cm-1_per_GPa": 3.4, "kinetic_energy_and_motion": "Ge 71%, Se 29%; stretches Ge–Se"}], "bulk_modulus_GPa": 12, "percent_change_of_axes_for_1_percent_of_volume": {"a": 0.49, "b": 0.42, "c": 0.1}}, "structure": {"cell": {"a": 6.254, "b": 9.082, "c": 6.135}, "sites": [["Ge", "4a", 0, 0, 0.25], ["Se", "8j", 0.2165, 0.1319, 0]], "relaxed_in": "r²SCAN+rVV10", "starting_structure": "a calculated one from the Alexandria database"}, "ground_state": {"method": "r²SCAN+rVV10", "program": "dft", "energy_above_hull_meV_per_atom": 40, "magnetic_order": "none"}, "notes_on_the_results": {"notes": ["In its harmonic spectrum, by frozen waves, a mode at Γ or on the zone's boundary is too soft, beside the calculation's noise, to be sure of its frequency or that it's real.", "The remaining notes are on the crystal's structure and ground state.", "The crystal lies 40 meV per atom above another structure of this formula, one from the Materials Project in space group I-42d, whose strongest bonds, judged by their lengths, form a three-dimensional network."]}, "run_times": {"this_property": ["r²SCAN+rVV10 relaxation in a fixed cell, 6 runs (6 atoms, 6×6×6 k-mesh): from 5 s to 8 s (both of those: 3 steps) on 16 vCPUs (AMD EPYC), summing to 37 s.", "r²SCAN+rVV10 finite-difference Γ-point phonons with their ground state, 4 runs (6 atoms): from 23 s (5×5×5 k-mesh) to 71 s (8×8×8 k-mesh) on 16 vCPUs (AMD EPYC), summing to 3.9 min.", "Together these used 72 vCPU-minutes."]}}